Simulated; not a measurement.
{"subject": "3C-SiC with Zn on 3.12% of the C sites (1.5×10²¹ cm⁻³)", "series": ["Dopants on 3.12% of the C sites of 3C-SiC (1.5×10²¹ cm⁻³)", "Zn on C in 3C-SiC"], "host": {"name": "3C-SiC", "space_group": "F-43m", "conventional_vectors_ang": {"a": [4.357, 0.0, 0.0], "b": [0.0, 0.0, 4.357], "c": [0.0, -4.357, 0.0]}, "about": "Its lattice was relaxed beforehand in our DFT code, with r²SCAN.", "conduction_edge_at": "X", "valence_edge_at": "Γ"}, "cell": {"about": "One neutral dopant in a periodic cell with the undoped lattice, so the dopants form an ordered array, all of them substitutional, with no pairs, clusters or compensating defects. It doesn't show whether so much can be dissolved, or how much of it would be active in a real sample. In particular, one neutral dopant can't form a negative DX centre by taking another's electron.", "formula": "Si32C31Zn", "nearest_dopants_apart_ang": 8.7, "vectors_ang": [[8.713, 0.0, 0.0], [0.0, 8.713, 0.0], [0.0, 0.0, 8.713]]}, "structure": {"method": "r²SCAN in VASP 6.6.1 (our patched build), on a k-mesh of 3×3×3, through Γ, with our own optimiser. PBEsol first relaxed 6 starts with no symmetry in a cell of 64 atoms: the dopant on its site, with its neighbours moved out or in, with a bond broken in either of two ways, and shaken. r²SCAN then relaxed the lowest few there, each with the symmetry that it nearly had, and the best once more with no symmetry and a bond stretched. A form with less symmetry is taken only if it's lower by about 0.03 eV. In r²SCAN, a dopant whose valence differs from the replaced atom's began with a moment, and unless one is given lost it, or was lower without it. A hybrid's own relaxation, which wasn't run, might trap a carrier that this leaves free.", "site": "C site, beside 4 Si", "point_group": "-43m", "keeps_the_site's_symmetry": true, "dopant's_move_ang": 0.0, "bonds_ang": ["Si 2.157", "Si 2.157", "Si 2.157", "Si 2.157"], "moment_bohr_magnetons": 2.05, "the_replaced_atom's_bonds_ang": ["Si 1.887", "Si 1.887", "Si 1.887", "Si 1.887"], "atoms_near_the_dopant_ang": ["Zn 0.000 0.000 0.000", "Si 1.245 1.245 -1.245", "Si 1.245 -1.245 1.245", "Si -1.245 1.245 1.245", "Si -1.245 -1.245 -1.245", "C 0.005 2.227 2.227", "C -0.005 2.227 -2.227", "C -0.005 -2.227 2.227", "C 0.005 -2.227 -2.227", "C 2.227 0.005 2.227", "C 2.227 -0.005 -2.227", "C 2.227 2.227 0.005", "C 2.227 -2.227 -0.005", "C -2.227 -0.005 2.227", "C -2.227 0.005 -2.227", "C -2.227 2.227 -0.005", "C -2.227 -2.227 0.005", "Si -1.092 1.092 -3.273", "Si -1.092 3.273 -1.092", "Si -1.092 -3.273 1.092", "Si -1.092 -1.092 3.273", "Si 1.092 1.092 3.273", "Si 1.092 3.273 1.092", "Si 1.092 -3.273 -1.092", "Si 1.092 -1.092 -3.273", "Si 3.273 1.092 1.092", "Si 3.273 -1.092 -1.092", "Si -3.273 1.092 -1.092", "Si -3.273 -1.092 1.092"]}, "lattice_strain": {"method": "r²SCAN in VASP 6.6.1 (our patched build): the doped cell's stress, less the undoped cell's and corrected for the plane waves' cutoff and the forces left on its atoms, over the host's stiffness. This is the strain that would free the cell, to first order, averaged over the dopant's orientations. It includes the free carriers' own effect. The bands below are at the undoped lattice, and the gap's further change is the undoped host's under this strain, in r²SCAN.", "known_error": "Against measured lattices, for 17 dopants in Si, Ge, diamond, GaAs, GaSb and two oxides, the median error in the strain over the dopants' density was 0.25 Å³, or 9%, with every sign right, which passed our check. In those oxides, Nb's in SrTiO₃ was 1% too large, and Sn's in In₂O₃ 37% too small. It has no layered host.", "mean_linear_strain_percent": 0.76, "linear_strain_over_the_dopants'_density_ang3": 5.02, "gap's_further_change_eV": 0.015}, "bands": {"method": "Each method is a self-consistent run in VASP 6.6.1 (our patched build) on the structure above, with a Gaussian smearing of 0.08 eV and no spin–orbit coupling. Our own script unfolds its orbitals by projecting them on the host's Bloch states. A doped cell's band edge is where most of the weight of the host's edge state has gone, so the dopant's own states may lie in the gap beyond it. Where the dopant splits degenerate states, an edge or valley is the mean of those that fold onto one k-point of the cell. Changes are from the same cell with no dopant, and an edge's own shift is against the mean potential at the cores of the host's atoms beyond the dopant's neighbours. A share on an atom is that of the weight within all the atoms' spheres. Carriers count as free where over half of their orbital (or 35%, if that gives a whole number of them) lies on the host's few states nearest the edge, or nearly all on its nearest dozen, and the edge itself holds some. Two filled orbitals that share one such state evenly count as one. The plane waves reach 430 eV, with the PAW files C_GW, Si_GW and Zn_GW. Levels are from the doped cell's valence edge, and their ranges are over the k-points that were run. The dopant's own are the states with over a quarter of their weight on it, within the energies that were looked at. For these levels, an edge that isn't well defined is taken as the undoped cell's, aligned by the potential at the cores, or, in a cell with no free carriers or partly filled band, as its lowest empty level, if that is higher.", "known_error": "Which of a dopant's carriers are bound, and its own levels, weren't checked against measurements, and one dopant in a cell can't be a mixture of charge states. Mo on 6.25% of In₂O₃'s In sites has no free electrons here in HSE06, though measured Mo-doped films have 2 to 5×10²⁰ cm⁻³. In our tests on F in ZnO and Al in Si, a cutoff of 620 eV with finer grids moved the meta-GGAs' change of gap, Fermi level and mass by at most 1%. For Al in 54 atoms of Si, a finer k-mesh moved HSE06's by 3%, 1% and under 1%. The array's shape matters. For 147 dopants in two shapes of cell, scaled to one concentration, r²SCAN's change of gap differed by a median of 0.012 eV (28% of it), and for one in ten by over 0.04 eV, or more than its own size.", "HSE06, a screened hybrid": {"k_mesh": "2×2×2, shifted off Γ", "spin": "It was started with a moment, and the array's moments are all parallel. An edge's level is the two spins' mean.", "outcome": "It gives no free carriers.", "moment_bohr_magnetons": {"cell": 2.0, "in_the_dopant's_sphere": 0.4, "in_its_neighbours'": 0.44}, "undoped_gap_eV": 2.223, "conduction_edge": {"shift_eV": 0.092, "weight_kept_percent": 94, "on_the_dopant_percent": 3.7, "split_in_the_minority_spin_between": [{"shift_eV": -0.039, "weight_percent": 30}, {"shift_eV": 0.175, "weight_percent": 65}], "minority_spin_over_majority_eV": 0.031}, "valence_edge": {"note": "It isn't well defined, since the dopant spreads its weight over levels that lie well apart.", "split_in_the_majority_spin_between": [{"shift_eV": -0.284, "weight_percent": 78}, {"shift_eV": 1.507, "weight_percent": 18}]}, "gap_between_the_cell's_filled_and_empty_bands_at_the_k_points_run_eV": -0.029, "valence_band_at_the_level_that_one_hole_for_each_dopant_would_reach": {"slope_over_the_undoped_band's": 0.92, "at_each_pair_of_k_points": [0.95, 0.97, 0.91, 0.87], "with_only_the_seven_nearest_put_down_to_the_array": 0.88, "with_the_array's_own_slowing": 0.8, "weight_kept_percent": 72, "on_the_dopant_percent": 0.8, "mostly_in_its_shell": "p", "on_the_replaced_atom_when_undoped_percent": 2.3}, "impurity_bands_in_the_gap": [{"spin": "majority", "range_at_its_few_k_points_eV": [0.85, 1.51], "on_the_dopant_percent": 29, "on_its_neighbours_percent": 31, "can_hold_electrons": 1}, {"spin": "majority", "range_at_its_few_k_points_eV": [1.19, 1.51], "on_the_dopant_percent": 26, "on_its_neighbours_percent": 28, "can_hold_electrons": 2}, {"spin": "minority", "range_at_its_few_k_points_eV": [1.86, 2.18], "on_the_dopant_percent": 27, "on_its_neighbours_percent": 32, "can_hold_electrons": 1}], "energies_looked_at_eV": [-1.3, 5.8], "notes": ["The cell's own gap is negative, as its filled and empty bands overlap.", "Its k-mesh is too coarse to give a wide band's mean level or filling, and may part one such band into several entries."]}, "r²SCAN, a meta-GGA": {"k_mesh": "6×6×6, shifted off Γ", "spin": "It was started with a moment, and the array's moments are all parallel. An edge's level is the two spins' mean.", "outcome": "It gives no free carriers to the host's bands. The Fermi level lies in a partly filled band of the dopant's own making.", "moment_bohr_magnetons": {"cell": 2.01, "in_the_dopant's_sphere": 0.39, "in_its_neighbours'": 0.41}, "undoped_gap_eV": 1.72, "conduction_edge": {"shift_eV": 0.097, "weight_kept_percent": 95, "on_the_dopant_percent": 3.7, "split_in_the_minority_spin_between": [{"shift_eV": -0.029, "weight_percent": 30}, {"shift_eV": 0.182, "weight_percent": 64}], "minority_spin_over_majority_eV": 0.036}, "valence_edge": {"note": "It isn't well defined, since the dopant spreads its weight over levels that lie well apart.", "split_in_the_majority_spin_between": [{"shift_eV": -0.275, "weight_percent": 77}, {"shift_eV": 1.434, "weight_percent": 19}]}, "valence_band_at_the_level_that_one_hole_for_each_dopant_would_reach": {"slope_over_the_undoped_band's": 0.93, "at_each_pair_of_k_points": [0.95, 0.98, 0.92, 0.88], "with_only_the_seven_nearest_put_down_to_the_array": 0.89, "with_the_array's_own_slowing": 0.8, "weight_kept_percent": 71, "on_the_dopant_percent": 0.8, "mostly_in_its_shell": "p", "on_the_replaced_atom_when_undoped_percent": 2.3}, "impurity_bands_in_the_gap": [{"spin": "majority", "mean_eV": 0.95, "range_eV": [0.8, 1.43], "filled_percent": 100, "on_the_dopant_percent": 28, "on_its_neighbours_percent": 29, "can_hold_electrons": 1}, {"spin": "majority", "mean_eV": 1.24, "range_eV": [1.11, 1.43], "filled_percent": 100, "on_the_dopant_percent": 27, "on_its_neighbours_percent": 27, "can_hold_electrons": 2}, {"spin": "minority", "mean_eV": 1.58, "range_eV": [1.45, 1.88], "filled_percent": 90, "on_the_dopant_percent": 27, "on_its_neighbours_percent": 30, "can_hold_electrons": 1}], "dopant's_own_levels": [{"shell": "p", "lies": "in the gap", "spin": "majority", "mean_eV": 1.14, "range_eV": [0.81, 1.4], "filled_percent": 100, "on_the_dopant_percent": 28}, {"shell": "p", "lies": "in the gap", "spin": "minority", "mean_eV": 1.71, "range_eV": [1.45, 2.0], "filled_percent": 51, "on_the_dopant_percent": 28}, {"shell": "p", "lies": "in the conduction band", "spin": "minority", "mean_eV": 1.92, "range_eV": [1.82, 2.07], "filled_percent": 1, "on_the_dopant_percent": 28}], "energies_looked_at_eV": [-1.3, 5.3]}, "TASK, a meta-GGA made for band gaps": {"k_mesh": "6×6×6, shifted off Γ", "spin": "It was started with a moment, and the array's moments are all parallel. An edge's level is the two spins' mean.", "outcome": "It gives no free carriers to the host's bands. The Fermi level lies in a partly filled band of the dopant's own making.", "moment_bohr_magnetons": {"cell": 2.0, "in_the_dopant's_sphere": 0.41, "in_its_neighbours'": 0.43}, "undoped_gap_eV": 1.99, "conduction_edge": {"shift_eV": 0.091, "weight_kept_percent": 95, "on_the_dopant_percent": 3.7, "split_in_the_minority_spin_between": [{"shift_eV": -0.063, "weight_percent": 30}, {"shift_eV": 0.198, "weight_percent": 64}], "minority_spin_over_majority_eV": 0.048}, "valence_edge": {"note": "It isn't well defined, since the dopant spreads its weight over levels that lie well apart.", "split_in_the_majority_spin_between": [{"shift_eV": -0.29, "weight_percent": 77}, {"shift_eV": 1.545, "weight_percent": 19}]}, "valence_band_at_the_level_that_one_hole_for_each_dopant_would_reach": {"slope_over_the_undoped_band's": 0.92, "at_each_pair_of_k_points": [0.95, 0.97, 0.92, 0.88], "with_only_the_seven_nearest_put_down_to_the_array": 0.89, "with_the_array's_own_slowing": 0.8, "weight_kept_percent": 71, "on_the_dopant_percent": 0.8, "mostly_in_its_shell": "p", "on_the_replaced_atom_when_undoped_percent": 2.3}, "impurity_bands_in_the_gap": [{"spin": "majority", "mean_eV": 1.05, "range_eV": [0.89, 1.54], "filled_percent": 100, "on_the_dopant_percent": 29, "on_its_neighbours_percent": 29, "can_hold_electrons": 1}, {"spin": "majority", "mean_eV": 1.34, "range_eV": [1.21, 1.55], "filled_percent": 100, "on_the_dopant_percent": 28, "on_its_neighbours_percent": 27, "can_hold_electrons": 2}, {"spin": "minority", "mean_eV": 1.74, "range_eV": [1.61, 2.05], "filled_percent": 90, "on_the_dopant_percent": 28, "on_its_neighbours_percent": 30, "can_hold_electrons": 1}, {"spin": "minority", "mean_eV": 2.02, "range_eV": [1.93, 2.2], "filled_percent": 9, "on_the_dopant_percent": 29, "on_its_neighbours_percent": 29, "can_hold_electrons": 1}], "dopant's_own_levels": [{"shell": "p", "lies": "in the gap", "spin": "majority", "mean_eV": 1.24, "range_eV": [0.9, 1.51], "filled_percent": 100, "on_the_dopant_percent": 29}, {"shell": "p", "lies": "in the gap", "spin": "minority", "mean_eV": 1.87, "range_eV": [1.61, 2.16], "filled_percent": 51, "on_the_dopant_percent": 29}, {"shell": "p", "lies": "in the conduction band", "spin": "minority", "mean_eV": 2.08, "range_eV": [1.99, 2.27], "filled_percent": 1, "on_the_dopant_percent": 29}], "energies_looked_at_eV": [-1.1, 5.6]}, "LAK, a meta-GGA made for gaps and bonding": {"k_mesh": "6×6×6, shifted off Γ", "spin": "It was started with a moment, and the array's moments are all parallel. An edge's level is the two spins' mean.", "outcome": "It gives no free carriers to the host's bands. The Fermi level lies in a partly filled band of the dopant's own making.", "moment_bohr_magnetons": {"cell": 2.0, "in_the_dopant's_sphere": 0.43, "in_its_neighbours'": 0.41}, "undoped_gap_eV": 2.134, "conduction_edge": {"shift_eV": 0.067, "weight_kept_percent": 95, "on_the_dopant_percent": 3.6, "split_in_the_minority_spin_between": [{"shift_eV": -0.096, "weight_percent": 30}, {"shift_eV": 0.173, "weight_percent": 65}], "minority_spin_over_majority_eV": 0.042}, "valence_edge": {"note": "It isn't well defined, since the dopant spreads its weight over levels that lie well apart.", "split_in_the_majority_spin_between": [{"shift_eV": -0.277, "weight_percent": 78}, {"shift_eV": 1.487, "weight_percent": 19}]}, "valence_band_at_the_level_that_one_hole_for_each_dopant_would_reach": {"slope_over_the_undoped_band's": 0.91, "at_each_pair_of_k_points": [0.95, 0.97, 0.91, 0.87], "with_only_the_seven_nearest_put_down_to_the_array": 0.88, "with_the_array's_own_slowing": 0.79, "weight_kept_percent": 72, "on_the_dopant_percent": 0.9, "mostly_in_its_shell": "p", "on_the_replaced_atom_when_undoped_percent": 2.3}, "impurity_bands_in_the_gap": [{"spin": "majority", "mean_eV": 1.02, "range_eV": [0.87, 1.49], "filled_percent": 100, "on_the_dopant_percent": 30, "on_its_neighbours_percent": 29, "can_hold_electrons": 1}, {"spin": "majority", "mean_eV": 1.3, "range_eV": [1.18, 1.49], "filled_percent": 100, "on_the_dopant_percent": 28, "on_its_neighbours_percent": 27, "can_hold_electrons": 2}, {"spin": "minority", "mean_eV": 1.79, "range_eV": [1.67, 2.07], "filled_percent": 89, "on_the_dopant_percent": 28, "on_its_neighbours_percent": 32, "can_hold_electrons": 1}, {"spin": "minority", "mean_eV": 2.08, "range_eV": [1.97, 2.3], "filled_percent": 5, "on_the_dopant_percent": 28, "on_its_neighbours_percent": 31, "can_hold_electrons": 2}], "dopant's_own_levels": [{"shell": "p", "lies": "in the gap", "spin": "majority", "mean_eV": 1.2, "range_eV": [0.89, 1.46], "filled_percent": 100, "on_the_dopant_percent": 29}, {"shell": "p", "lies": "in the gap", "spin": "minority", "mean_eV": 1.92, "range_eV": [1.67, 2.24], "filled_percent": 50, "on_the_dopant_percent": 28}, {"shell": "p", "lies": "in the gap", "spin": "minority", "mean_eV": 2.11, "range_eV": [2.02, 2.24], "filled_percent": 1, "on_the_dopant_percent": 28}], "energies_looked_at_eV": [-1.3, 5.7]}}, "run_times": ["PBEsol relaxation of a doped cell in VASP, 6 runs (64 atoms): 111 to 186 s each on 8 vCPUs (AMD EPYC, Intel Xeon).", "r²SCAN relaxation of a doped cell in VASP (64 atoms): 312 s on 16 vCPUs (AMD EPYC).", "r²SCAN relaxation of a doped cell in VASP (64 atoms): 1,807 s on 32 vCPUs (AMD EPYC).", "r²SCAN stress of the doped cell in VASP (64 atoms): 549 s on 16 vCPUs (Intel Xeon).", "r²SCAN stress of the undoped cell in VASP (64 atoms): 583 s on 8 vCPUs (AMD EPYC).", "r²SCAN bands of the doped cell in VASP (64 atoms): 463 s on 32 vCPUs (AMD EPYC).", "r²SCAN bands of the undoped cell in VASP (64 atoms): 522 s on 16 vCPUs (AMD EPYC).", "TASK bands of the doped cell in VASP (64 atoms): 854 s on 32 vCPUs (AMD EPYC).", "TASK bands of the undoped cell in VASP (64 atoms): 516 s on 16 vCPUs (AMD EPYC).", "LAK bands of the doped cell in VASP (64 atoms): 484 s on 32 vCPUs (AMD EPYC).", "LAK bands of the undoped cell in VASP (64 atoms): 555 s on 16 vCPUs (AMD EPYC).", "HSE06 bands of the doped cell in VASP (64 atoms): 2,098 s on 32 vCPUs (AMD EPYC).", "HSE06 bands of the undoped cell in VASP (64 atoms): 884 s on 32 vCPUs (AMD EPYC)."]}